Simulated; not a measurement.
{"formula": "YRh2Ge2", "space_group": "I4/mmm", "property": "electric field gradients and quadrupole couplings", "method": {"name": "r²SCAN", "program": "dft", "known_error": "In our tests on 74 crystals, 83 quadrupole couplings of various elements lay typically 10% from the measured ones, and within 25% four times in five, though small ones can be far off."}, "notes": ["The gradients are for atoms at rest. Vzz is the tensor's principal value of largest size. A coupling is the size of eQVzz/h, for the isotope's tabulated quadrupole moment Q (Stone, IAEA, INDC(NDS)-0833, 2021)."], "caution": "Some of these results are doubtful; see the notes after them.", "values": {"sites": {"Y": {"Vzz_1e21_V_per_m2": -3.24, "asymmetry": 0.0}, "Rh": {"Vzz_1e21_V_per_m2": -1.88, "asymmetry": 0.0}, "Ge": {"Vzz_1e21_V_per_m2": 3.79, "asymmetry": 0.0, "Vzz_axis": "along c (towards a neighbouring Ge)", "isotope": "73Ge", "quadrupole_coupling_size_MHz": 18.0, "highest_NQR_line_MHz": 3.0}}}, "structure": {"cell": {"a": 4.109, "c": 10.304}, "sites": [["Y", "2a", 0, 0, 0], ["Rh", "4d", 0, 0.5, 0.25], ["Ge", "4e", 0, 0, 0.3779]], "relaxed_in": "r²SCAN", "starting_structure": "a measured one from the Crystallography Open Database"}, "ground_state": {"method": "r²SCAN", "program": "dft", "energy_above_hull_meV_per_atom": 0, "magnetic_order": "none"}, "notes_on_the_results": {"notes": ["By Löwdin's projections, Ge's p orbital along the axis of Vzz holds 0.91 electrons, and the two across it 1.03 each on average. These counts move charge from anions to cations, so they compare only between sites with like neighbours, and to about 0.03 electron. So small an imbalance says little about the gradient.", "At Y and Rh, a coarser mesh of k-points may change the gradient by up to a quarter, or by 0.04 × 10²¹ V/m² where it is small."]}, "run_times": {"this_property": ["r²SCAN single point with electric field gradients, 2 runs (5 atoms): 16 s (2,048 k-points) and 17 s (4,608 k-points) on 4 vCPUs (AMD EPYC).", "r²SCAN single point (5 atoms, 972 k-points): 14 s on 4 vCPUs (AMD EPYC).", "Together these used 3.1 vCPU-minutes."]}}